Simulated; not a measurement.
{"formula": "Li2O", "space_group": "Fm-3m", "property": "the gap and the moments in a hybrid functional", "method": {"name": "a hybrid functional, starting from the crystal as relaxed in r²SCAN", "program": "dft", "settings": {"hybrid": "r2SCANh"}, "run_in": "r²SCANh", "as_run": ["The DFT code calculated the crystal as relaxed in r²SCAN, with no atom moved, in r²SCANh, which has 10% exact exchange at every range, with the rest of exchange and correlation from r²SCAN."], "in_general": "Bands and any moments are made self-consistent in the hybrid from the ground state's magnetic order, with atoms held and without spin–orbit coupling. The less a crystal screens, the more exact exchange it needs. In our tests against 125 nonmagnetic solids' measured gaps, HSE06 was mostly nearer where PBE0 gave under 5 eV, which averaged 0.5 too wide. PBE0 was nearer above. Beyond 6.5 eV both fell short. The DFT code gives the levels and the moments, and our own scripts find the band edges among them."}, "notes": ["The DFT code calculated the crystal as relaxed in r²SCAN, with no atom moved, in r²SCANh, which has 10% exact exchange at every range, with the rest of exchange and correlation from r²SCAN."], "structure": {"cell": {"a": 4.573}, "sites": [["Li", "8c", 0.25, 0.25, 0.25], ["O", "4a", 0, 0, 0]], "relaxed_in": "r²SCAN", "starting_structure": "a measured one from the Crystallography Open Database"}, "values": {"band_gap_by_r²SCANh_in_eV": 6.59}, "notes_on_the_results": {"notes": ["Band gap (r²SCANh): 6.59 eV, indirect, from Γ to X. The least direct gap is 7.05 eV, at Γ. r²SCAN's own gap is 5.77 eV, and its least direct gap is 6.20 eV."]}, "run_times": {"this_calculation": ["r²SCANh single point with band energies (3 atoms, 6×6×6 k-mesh, bands at 1 k-point): 7 s on 16 vCPUs (Intel Xeon)."]}}